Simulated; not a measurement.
{"step": "Ru(C6H6)(chd)* → Ru(cyclo[CCHCHCHCHCH])(chd)* + H*", "covered_by": "CO*, 12 in the cell, or 7.5 a nm²", "abbreviations": {"chd": "1,3-cyclohexadiene, C6H8", "C6H6": "benzene, C6H6"}, "face": "Ru(0001)", "about": "Part of a network of reactions for the thermal atomic layer deposition of Ru on itself. The slab was cut from the crystal at rev-vdW-DF2's lattice (a = 2.711, c = 4.276 Å), and is 6.4 Å thick, with its lowest 50% of atoms held. In rev-vdW-DF2's tests of this slab with Cl, CO and an adatom, a finer k-mesh than the energies' moved an energy of adsorption by up to 0.01 eV (0.5%), a wider cell (where the site was the same) by 0.01 eV (0.6%), and more held layers by 0.07 eV (3.3%), where the percentages are of those energies' mean size.", "method": "Plane-wave PAW DFT in our DFT code. rev-vdW-DF2 made the structures and vibrations, from starts that learned potentials proposed, and r²SCAN+rVV10, optB88-vdW and RPBE are single points on those structures. optB88-vdW is close kin to rev-vdW-DF2, so their agreement shows little. RPBE has no dispersion, so it binds large fragments too weakly, to the slab and to each other. A star marks what is adsorbed. Energies are electronic, with no zero-point energy unless they say so. PET-MAD ran with D3 dispersion. The slab is Ru100, with its lowest 50 atoms held, in a cell of 1.59 nm² by 27.5 Å, with a dipole correction. Its k-mesh is 2×2 shifted for structures and 3×3 shifted for energies, which are extrapolated from a Gaussian smearing of 0.2 eV. Each energy had a search for lower electronic states. rev-vdW-DF2's also tested for a magnet, and the other methods have spin only where it found one. In a bond or a structure the slab's atoms are marked (s) and the layer's (l), and z is from the slab's highest atom under the layer alone. Atoms count as bonded within 1.22 times the sum of their covalent radii plus 0.1 Å, and hollows of different stacking aren't told apart. Wavenumbers are with the slab held still, so by the reduced mass the stretch of a bond to one of its atoms is too low, by up to about half where that atom is much the lighter. The layer is held still too, so the stretch of a heavy atom's bond to one of its light atoms can be several times too low. The layer's copies are spectators, and whatever the equation names is added to them. Every structure has that same count, which stay whole on the slab but are arranged anew, and its energy is taken against the layer alone, as its own search arranged it, which needn't be the lowest way. What is added can squeeze the spectators into the rest of a small cell, which can cost more than on a wide face at this coverage. Only a metal atom that is added, bare or in a complex, may bond to spectators, and not if one of its ligands is their like. Any other bond to one counts as another species, and so as another step. Whether such a layer would form, or last at a process's temperature, isn't tested here. Each reactant and product is at its lowest found, in a cell of its own with the whole layer. But Ru(C6H6)(chd)* was sought by landing the free molecule, so a lower form may lie behind a barrier. A path may pass through such a form, and the values still count from the given one.", "the_layer_alone_in_rev-vdW-DF2": {"copies_by_their_bonds": {"C to 1 Ru": 9, "C to 3 Ru": 3}}, "search": "The learned potential PET-MAD began 18 scans and 40 guesses with the bonds half made, tried tops in 64 further arrangements of the spectators, and refined the lowest. DFT tried 3 of its lowest paths, and a lower one may exist. Moves between sites, of the spectators too, are taken to be faster than the step.", "known_errors": ["Against 15 barriers of small molecules on Ru, Rh, Ir and NiAl, derived from measurements (three are those of functionals that match molecular beams, one of them RPBE), the mean absolute error was 0.41 eV (46% of the mean size) in rev-vdW-DF2, 0.50 (55%) in r²SCAN+rVV10, 0.35 (39%) in optB88-vdW and 0.16 (18%) in RPBE. On average rev-vdW-DF2 put the 7 from the gas 0.56 eV (77%) too low, the 5 splittings on the surface 0.29 eV (31%) too low and the 3 recombinations 0.28 eV (22%) too high. In rev-vdW-DF2, 29 differences between them of over 0.2 eV (0.87 on average) were 58% off, and 86% had the right sign. So rev-vdW-DF2 missed our pass mark (0.2 eV and 25%, with differences under 50% off and 85% right in sign). RPBE met it. Trends between faces are barely tested. No measured case had a halogen, a precursor or a large ligand, or was on Mo or a silicide.", "In all 26 whole reactions that were checked against tabulated enthalpies (of metal halides, carbonyls and RuO₄), all four methods put the way from the gaseous precursor to the film too far uphill, by a mean 1.6 to 1.9 eV a molecule (47% to 57% of the mean size). Their spread doesn't show this error, and how it's shared among the steps is unknown.", "That check is of clean faces. Among spectators only two values were checked, water's binding among O on Ru and CO's barrier to burning among O on Rh (with 0.44 of a layer, against the measured 0.5), and the mean absolute error was 0.18 eV (20% of the mean size) in rev-vdW-DF2, 0.33 (37%) in r²SCAN+rVV10, 0.18 (21%) in optB88-vdW and 0.27 (30%) in RPBE. These are too few for a pass.", "A lower arrangement may exist. A fragment that is no step's reactant has seldom had such a start.", "Of 161 random states and tops on covered faces, a search twice as long from another seed found one lower by over 0.1 eV for 29 (18%), by 1.12 eV at most, and only a higher one for 25. It found one for 1 of the 2 that had none.", "In 14 random cases with no spin in the narrower cells, VASP's r²SCAN+rVV10 gave the saddles' heights over their two ends within 0.008 eV of this program's on average (1.0% of their mean size), and 0.04 eV at worst."], "outcome": "The top is a saddle that was converged on DFT's forces, with a negative curvature along its mode. DFT relaxations from its two sides gave the structures before and after it. Those could stop at 0.05 eV/Å, so either may be a shelf and no true minimum.", "top_above_the_reactants_eV": {"covered": {"rev-vdW-DF2": 1.06, "r²SCAN+rVV10": 1.15, "optB88-vdW": 0.97, "RPBE": 0.62, "range": "0.53 eV, 56% of their mean size (0.18 eV without RPBE)"}, "clean": {"rev-vdW-DF2": 0.69, "r²SCAN+rVV10": 0.74, "optB88-vdW": 0.68, "RPBE": 0.53}}, "top_above_the_free_molecule_eV": {"covered": {"rev-vdW-DF2": -0.98, "r²SCAN+rVV10": -1.17, "optB88-vdW": -0.79, "RPBE": 1.97, "range": "3.14 eV, 256% of their mean size (0.38 eV without RPBE)", "signs": "differ, but only by RPBE's"}, "clean": {"rev-vdW-DF2": -1.06, "r²SCAN+rVV10": -1.41, "optB88-vdW": -0.97, "RPBE": 0.73}}, "top_above_the_products_eV": {"covered": {"rev-vdW-DF2": 2.59, "r²SCAN+rVV10": 2.79, "optB88-vdW": 2.49}, "clean": {"rev-vdW-DF2": 3.17, "r²SCAN+rVV10": 3.32, "optB88-vdW": 3.11, "RPBE": 2.28}}, "reaction_energy_eV": {"covered": {"rev-vdW-DF2": -1.54, "r²SCAN+rVV10": -1.64, "optB88-vdW": -1.52, "signs": "agree"}, "clean": {"rev-vdW-DF2": -2.48, "r²SCAN+rVV10": -2.58, "optB88-vdW": -2.43, "RPBE": -1.74}}, "rise_of_the_top_from_the_clean_face_eV": {"rev-vdW-DF2": 0.09, "r²SCAN+rVV10": 0.24, "optB88-vdW": 0.18, "RPBE": 1.23, "range": "1.14 eV, 262% of their mean size (0.15 eV without RPBE)", "signs": "agree"}, "rates": {"about": "By transition-state theory, at kT/h over the highest in free energy of the top and the two sides, with no tunnelling, diffusion or count of equivalent paths. Where two fragments meet, a constant is per site, and is to be multiplied by both coverages. The adsorbate's atoms vibrate harmonically on a rigid slab, with imaginary modes and those under 50 cm⁻¹ raised to that, which understates the entropy of what is loosely bound. They leave out the layer's own vibrations and the entropy of its arrangements.", "°C": [200, 300, 400], "forward": {"rev-vdW-DF2_zero_point_change_to_the_top_eV": -0.17, "rev-vdW-DF2_prefactor_over_the_top_at_300_°C_per_s": "1.6e+13", "log10_rate_constant_per_s": {"rev-vdW-DF2": [3.7, 5.4, 6.7], "r²SCAN+rVV10": [2.7, 4.6, 6.0], "optB88-vdW": [4.6, 6.2, 7.3], "RPBE": [8.4, 9.3, 10.0], "range": [5.7, 4.7, 4.0], "range_without_RPBE": [1.9, 1.6, 1.3]}}, "backward": {"rev-vdW-DF2_zero_point_change_to_the_top_eV": -0.08, "rev-vdW-DF2_prefactor_over_the_top_at_300_°C_per_s": "2.1e+14", "log10_rate_constant_per_s": {"rev-vdW-DF2": [-12.6, -7.8, -4.4], "r²SCAN+rVV10": [-14.7, -9.5, -5.9], "optB88-vdW": [-11.5, -6.9, -3.6], "RPBE": [4.1, 6.0, 7.3], "range": [18.8, 15.5, 13.2], "range_without_RPBE": [3.2, 2.6, 2.3]}}, "from_the_gas": {"about": "Of an ideal gas that is trapped at every collision, and then either leaves or takes this step, on 15 sites a nm². It assumes a free way to where the path begins, which may be a ready hole in the layer, so the real chance may be orders of magnitude lower.", "collisions_per_site_and_s_at_10_Pa": [5000.0, 4600.0, 4200.0], "log10_chance_per_collision_if_the_way_in_is_free": {"rev-vdW-DF2": [0.0, 0.0, 0.0], "r²SCAN+rVV10": [0.0, 0.0, 0.0], "optB88-vdW": [0.0, 0.0, 0.0], "RPBE": [-24.7, -21.1, -18.6], "range": [24.7, 21.1, 18.6], "range_without_RPBE": [0.0, 0.0, 0.0]}}}, "in_rev-vdW-DF2": {"apart": {"Ru(C6H6)(chd)*": "C to 1 Ru (×5)", "Ru(cyclo[CCHCHCHCHCH])(chd)*": "Ru to 3 Ru; C to 1 Ru (×6)", "H*": "H to 3 Ru"}, "along_the_path": {"before": {"eV_against_the_top_on_the_structures_mesh": -0.85, "parting_C26–H27_Å": 1.09, "bonded": "C to 1 Ru (×6)"}, "top": {"eV_against_the_top_on_the_structures_mesh": 0.0, "parting_C26–H27_Å": 1.6, "bonded": "C to 1 Ru (×2); C to 3 Ru; H to 1 Ru"}, "after": {"eV_against_the_top_on_the_structures_mesh": -0.71, "parting_C26–H27_Å": 2.65, "bonded": "C to 1 Ru (×2); C to 2 Ru; H to 3 Ru"}}, "at_the_top": {"bonds_to_the_slab_Å": {"C16–Ru(s)": [2.37], "C24–Ru(s)": [2.36], "C26–Ru(s)": [2.08, 2.4, 2.5], "H27–Ru(s)": [1.66]}, "own_bonds_Å": {"Ru1–C2": 2.16, "Ru1–C4": 2.16, "C2–C4": 1.43, "Ru1–C6": 2.19, "C4–C6": 1.43, "C6–C8": 1.51, "C8–C11": 1.54, "Ru1–C14": 2.18, "C2–C14": 1.43, "C11–C14": 1.51, "Ru1–C16": 2.23, "Ru1–C18": 2.22, "C16–C18": 1.44, "Ru1–C20": 2.25, "C18–C20": 1.41, "Ru1–C22": 2.2, "C20–C22": 1.42, "Ru1–C24": 2.27, "C22–C24": 1.44, "Ru1–C26": 2.36, "C16–C26": 1.48, "C24–C26": 1.47}, "bader_charge_e": 0.2, "bader_charges_e": {"Ru1": 0.66, "C2": -0.1, "C4": -0.11, "C6": -0.11, "C8": 0.06, "C11": 0.06, "C14": -0.09, "C16": -0.21, "C18": -0.07, "C20": -0.04, "C22": -0.08, "C24": -0.18, "C26": -0.26}, "work_function_eV": {"the_layer_alone": 6.45, "with_it": 5.28}, "wavenumbers_cm-1": "734i 33 43 51 62 72 102 116 139 164 187 244 303 333 347 357 378 405 421 434 481 519 529 550 578 600 609 737 741 782 819 832 834 842 869 881 894 902 921 933 955 980 991 998 1001 1005 1056 1106 1116 1118 1130 1164 1170 1221 1246 1284 1302 1318 1343 1348 1390 1410 1414 1428 1442 1450 1450 1788 2909 2922 2963 2981 3008 3035 3037 3040 3087 3088 3100 3104 3131", "to_the_nearest_spectators_Å": ["H25–O(l) 2.45", "H5–O(l) 2.49", "H17–C(l) 2.55"], "structure_Å": "Ru1 0.00 0.00 4.00; C2 0.75 1.46 5.41; H3 1.59 2.09 5.13; C4 -0.59 1.79 5.05; H5 -0.83 2.70 4.50; C6 -1.56 0.77 5.33; H7 -2.55 0.90 4.88; C8 -1.53 0.01 6.63; H9 -2.01 0.61 7.42; H10 -2.14 -0.90 6.53; C11 -0.08 -0.36 7.02; H12 0.18 0.07 8.00; H13 0.03 -1.45 7.12; C14 0.90 0.16 5.98; H15 1.92 -0.22 6.07; C16 -1.19 -0.65 2.23; H17 -2.16 -0.14 2.18; C18 -1.05 -1.76 3.15; H19 -1.95 -2.23 3.55; C20 0.23 -2.19 3.56; H21 0.32 -3.01 4.27; C22 1.38 -1.48 3.15; H23 2.36 -1.74 3.55; C24 1.29 -0.41 2.19; H25 2.15 0.27 2.13; C26 -0.01 0.01 1.64; H27 -0.36 1.57 1.62; Ru(s) -1.45 -1.09 -0.09; Ru(s) 1.27 -1.08 -0.08; Ru(s) -0.10 1.29 0.00; O(l) 3.83 2.00 2.57; O(l) -1.86 4.34 2.93; C(l) -4.35 -1.40 1.83"}}, "notes": ["Some of the clean face's values are from a cell of another width.", "In RPBE the reactant lies above the free molecule at this structure, so barriers and rates from that state mean little there."], "doubts": ["The barrier to getting through the layer from the gas has no estimate here, and may be what limits this step.", "Some of these results are doubtful; see the notes after them."], "notes_on_the_results": {"doubts": ["Ru(cyclo[CCHCHCHCHCH])(chd)* has a ring that lies on the surface, and holds its Ru by only one carbon, so it's well on the way to splitting.", "Ru(cyclo[CCHCHCHCHCH])(chd)* on the clean face has a ring that lies on the slab, and holds its Ru by only one carbon, so it's well on the way to splitting."]}, "run_times": ["a search for a fragment's layers with the learned potential PET-MAD (162 atoms): 6,387 s on 16 vCPUs (Intel Xeon).", "anneals by molecular dynamics, and relaxations with a learned potential, and not DFT (124 atoms): 108 s on one shared H100.", "relaxations with a learned potential, and not DFT (124 atoms): 2 s on one shared H100.", "rev-vdW-DF2 relaxation of a slab in our DFT code, 4 runs (124 atoms): 232 to 694 s each on 16 vCPUs (AMD EPYC).", "rev-vdW-DF2 single point on a slab in our DFT code, with a search for lower electronic states, 3 runs (124 atoms): 91 to 3,045 s each on 16 vCPUs (AMD EPYC, Intel Xeon).", "a search for a fragment's poses with the learned potential PET-MAD (127 atoms): 364 s on 16 vCPUs (AMD EPYC).", "a search for a step's saddles with the learned potential PET-MAD, 2 runs (127 to 151 atoms): 897 to 1,291 s each on 16 vCPUs (AMD EPYC, Intel Xeon).", "a search for a fragment's poses among spectators with the learned potential PET-MAD (151 atoms): 559 s on 16 vCPUs (Intel Xeon).", "rev-vdW-DF2 search for a saddle and its ends in our DFT code, with the learned potential PET-MAD choosing the steps (151 atoms): 3,939 s on 16 vCPUs (Intel Xeon).", "r²SCAN+rVV10 single point on a slab in our DFT code, with a search for lower electronic states, 2 runs (124 to 151 atoms): 430 to 1,275 s each on 16 vCPUs (AMD EPYC, Intel Xeon).", "optB88-vdW single point on a slab in our DFT code, with a search for lower electronic states, 2 runs (124 to 151 atoms): 215 to 249 s each on 16 vCPUs (Intel Xeon).", "RPBE single point on a slab in our DFT code, with a search for lower electronic states, 2 runs (124 to 151 atoms): 180 to 228 s each on 16 vCPUs (Intel Xeon).", "a run of our DFT code that needed more memory (151 atoms): 514 s on 16 vCPUs (AMD EPYC).", "rev-vdW-DF2 single point on a slab in our DFT code, with a search for lower electronic states (151 atoms): 484 s on 32 vCPUs (AMD EPYC).", "rev-vdW-DF2 force constants of an adsorbate by finite differences in our DFT code, 5 runs (151 atoms): 1,323 to 2,114 s each on 16 vCPUs (AMD EPYC, Intel Xeon)."]}